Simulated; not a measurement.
{"formula": "Ir2S3", "space_group": "Pbcn", "property": "relaxed structure and ground state", "method": {"name": "vdW-DF-cx", "program": "VASP 6.6.1", "in_general": "The crystal is relaxed with density functional theory in VASP, a plane-wave PAW code, using vdW-DF-cx, a nonlocal van der Waals functional, with spin. DFT starts from a learned potential's guess (PET-MAD or PET-OMat) where that lies near the starting structure, and from the starting structure too where the guess goes far. A few collinear magnetic orders are tried wherever a moment survives, and the relaxation keeps the starting symmetry unless such an order lowers it. All this is at 0 K, for perfectly ordered crystals, without zero-point energy, spin–orbit coupling or a Hubbard U. VASP gives the energies, forces and stresses, and our own optimiser moves the atoms and the cell, with the stress corrected for the finite cutoff."}, "structure": {"cell": {"a": 8.459, "b": 6.016, "c": 6.142}, "sites": [["Ir", "8d", 0.1087, 0.2491, 0.0297], ["S", "4c", 0, 0.5442, 0.25], ["S", "8d", 0.1503, 0.1093, 0.3906]], "relaxed_in": "vdW-DF-cx", "starting_structure": "a calculated one from the Materials Project", "before_relaxation": {"space_group": "Pbcn", "cell": {"a": 8.514, "b": 6.04, "c": 6.175}, "sites": [["Ir", "8d", 0.108, 0.2492, 0.0296], ["S", "4c", 0, 0.5447, 0.25], ["S", "8d", 0.1501, 0.1094, 0.3911]]}}, "values": {"volume_Å3_per_atom": 15.63, "density_g_per_cm3": 10.21, "formation_energy_eV_per_atom": -0.444, "band_gap_eV": 0.79, "least_direct_gap_eV": 0.85, "magnetic_order": "none"}, "notes_on_the_results": {"notes": ["Relaxed Ir₂S₃: space group Pbcn, 20 atoms in the primitive cell, 15.63 Å³ per atom, 10.21 g/cm³", "Neighbours: Ir has 6 S at 2.31 to 2.41 Å [IrS₆ octahedron, angles 78 to 109°]. S1 has 4 Ir (2 at 2.31 and 2 at 2.41 Å). S2 has 4 Ir (1 at 2.35, 1 at 2.37 and 2 at 2.40 Å). The shortest Ir–Ir distance is 3.27 Å.", "Formation energy: −0.444 eV per atom, from fcc Ir (space group Fm-3m) and orthorhombic S₈ (space group Fddd).", "Magnetism: no moments survive from a start with parallel spins.", "Band gap (vdW-DF-cx): 0.79 eV, indirect, from Γ to a point near k = (0, 0.25, 0). At their nearest, the two edges' k-points lie 0.27 Å⁻¹ apart. The least direct gap is 0.85 eV, at Γ. Here k is in the reciprocal axes of the conventional cell."]}, "run_times": {"this_calculation": ["VASP, vdW-DF-cx single point, 3 runs (20 atoms): from 74 s (3×3×3 k-mesh, spin-polarised, light settings) to 2.4 min (64 k-points) on 32 vCPUs (AMD EPYC), summing to 4.9 min.", "The learned potential PET-OMat, finite-difference Hessian to precondition DFT's relaxation (20 atoms): 8 s on 4 vCPUs (Intel Xeon).", "VASP, vdW-DF-cx relaxation (20 atoms, 36 k-points, 4 steps): 2.6 min on 32 vCPUs (AMD EPYC).", "VASP, vdW-DF-cx single point with band energies (20 atoms, 72 k-points, bands at 129 k-points): 3.0 min on 32 vCPUs (AMD EPYC).", "Together these used 5.7 vCPU-hours."]}}